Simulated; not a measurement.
{"formula": "CeCr4Al8", "space_group": "I4/mmm", "property": "surface energy and work function", "of": {"face": "(1 0 1)", "terminations": ["half a plane of Al, with Al at 0.35 Å and Cr2Al2 at 1.02 Å beneath it as cut", "half a plane of Al, with CeCr2Al2 at 1.23 Å beneath it as cut"]}, "method": {"name": "r²SCAN on a slab", "program": "dft", "known_error": "In our r²SCAN tests on four faces of Fe and Ni, work functions were 0.25 to 1.0 eV too low, and Fe's mean surface energy matched measurement; other magnets' are untested."}, "notes": ["Its f electrons can settle in other orbitals than the crystal's, which isn't checked directly. In our tests that moved a metal's surface energy by about 0.1 J/m², and made an oxide's far too high.", "The surface stress is rough: in our test on one face of a metal, it went from 0.8 to 1.9 N/m with the mesh and the thickness.", "The moments are sizes, for each element's outermost atoms, however deep those lie. Each is within a sphere whose radius is about 0.4 of its atom's shortest bond, so a change in that bond at the face changes the value by that alone.", "The cut leaves half of one plane on each side, and a face that ends in a whole plane can have very different values.", "The cut breaks 21.0 Al–Al (2.84 to 3.23 Å), 16.8 Cr–Al (2.63 to 2.78 Å), 10.5 Ce–Al (3.19 to 3.34 Å), 4.2 Ce–Cr (3.46 Å) and 4.2 Cr–Cr (2.60 Å) bonds per nm², for the two new faces together.", "The slab's two sides differ, so its energy and stress are their means, and any pair of numbers is in the order of the terminations.", "The slab is bare and stoichiometric. A learned potential (PET-OMat) chose its cut and starting positions, from which r²SCAN relaxed it, with its middle held. A reconstruction may have been missed, and no other thickness was tried.", "The remaining notes are on the crystal's structure and ground state.", "r²SCAN leaves the 4f electron of trivalent Ce at the Fermi level, which can make an insulator a metal. A partly filled 4f shell has several states in r²SCAN, and a calculation can end in one that is up to 0.1 eV per atom above the lowest. r²SCAN puts the magnetic metals Cr, Fe and Co too low in energy beside many of their compounds, so one that has been made can seem unstable, most of all where that element is among its competing phases.", "r²SCAN can give a metal moments that are too large, or that the real one lacks, and can choose the wrong order."], "caution": "Some of these results are doubtful; see the notes after them.", "structure": {"cell": {"a": 9.099, "c": 5.206}, "sites": [["Ce", "2a", 0, 0, 0], ["Cr", "8f", 0.25, 0.25, 0.25], ["Al", "8i", 0.3508, 0, 0], ["Al", "8j", 0.2739, 0.5, 0]], "relaxed_in": "r²SCAN", "starting_structure": "a calculated one from the Materials Project", "slab": {"atoms": 78, "thickness_A": 13.6, "surface_cell": {"a": 9.1, "b": 10.48, "gamma": 90.0}}}, "values": {"mean_surface_energy_J_per_m2": 1.56, "work_function_eV": [4.39, 3.78], "mean_tensile_surface_stress_averaged_over_directions_N_per_m": 0.3, "outer_atoms_move_out_from_slab_middle_A": [{"Al": -0.16}, {"Al": -0.12}], "moment_within_spheres_of_topmost_atoms_μB": [{"Cr": 3.25, "Ce": 0.86}, {"Cr": 3.49, "Ce": 1.04}], "their_moment_within_spheres_in_the_crystal_μB": [{"Cr": 2.95, "Ce": 0.91}, {"Cr": 2.95, "Ce": 0.91}]}, "ground_state": {"method": "r²SCAN", "program": "dft", "energy_above_hull_meV_per_atom": 5, "magnetic_order": "antiferromagnetic"}, "notes_on_the_results": {"notes": ["Those differ slightly, which adds to the error of any difference between the runs, and can by itself fail a check.", "The slab was started in the crystal's magnetic order, and no other was tried, but the spins of some Ce atoms near a face turned over.", "The final run, on a finer mesh than the relaxation's, leaves forces of up to 0.12 eV/Å, so the moves are rough.", "Another cut of this face, which the learned potential puts about as low or lower, wasn't calculated to the end or failed a check.", "The remaining notes are on the crystal's structure and ground state.", "In its magnetic order, a distortion shifts atoms by up to 0.03 Å, which is averaged out in the structure that is given."]}, "run_times": {"this_property": ["The learned potential PET-OMat, first guess at the structure, which DFT may not use (26 atoms): 7 s on 4 vCPUs (AMD EPYC).", "The learned potential PET-OMat, screening and relaxations of candidate slabs, 4 runs: from 48 s (at most 96 atoms, 1 face) to 3.5 min (at most 197 atoms, 6 faces) on 16 vCPUs, summing to 7.5 min.", "r²SCAN relaxation in a fixed cell, with its SCF unconverged, 4 runs (spin-polarised, cell with vacuum): from 42 min (52 atoms, 21 k-points) to 1.8 h (78 atoms, 16 k-points) on 16 vCPUs (Intel Xeon), summing to 4.7 h.", "r²SCAN relaxation in a fixed cell, 4 runs (spin-polarised, cell with vacuum): from 77 min (52 atoms, 21 k-points, 5 steps) to 3.8 h (78 atoms, 16 k-points, 6 steps) on 32 vCPUs (Intel Xeon), summing to 10 h.", "r²SCAN relaxation in a fixed cell (52 atoms, 21 k-points, spin-polarised, cell with vacuum, 5 steps): 61 min on 16 vCPUs (Intel Xeon).", "r²SCAN single point, with its SCF unconverged, 5 runs (spin-polarised, cell with vacuum): from 21 min (52 atoms, 55 k-points) to 6.9 h (78 atoms, 36 k-points) on 16 vCPUs, summing to 12 h.", "r²SCAN single point, with its SCF unconverged (78 atoms, 36 k-points, spin-polarised, cell with vacuum): 66 min on 32 vCPUs (Intel Xeon).", "r²SCAN single point, 4 runs (spin-polarised, cell with vacuum): from 58 min (52 atoms, 55 k-points) to 2.3 h (78 atoms, 36 k-points) on 32 vCPUs (Intel Xeon), summing to 5.6 h.", "r²SCAN single point, 3 runs (26 atoms, spin-polarised): from 70 s (540 k-points) to 2.4 min (605 k-points) on 16 vCPUs, summing to 5.9 min.", "r²SCAN single point, out of memory (78 atoms, 36 k-points, spin-polarised, cell with vacuum): 3 s on 32 vCPUs (Intel Xeon).", "Together these used 827 vCPU-hours.", "These runs were for 5 cuts of its faces together."]}}